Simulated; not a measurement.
{"formula": "BiPtO3", "space_group": "P2_1/m", "property": "effective masses", "method": {"name": "r²SCAN without spin–orbit coupling or phonons, as the bare bands' conductivity masses, averaged over each edge's carriers at 300 K", "program": "The DFT code and BoltzTraP2 26.3.1", "known_error": "Without spin–orbit coupling, masses in compounds of Tl, Pb, Bi, Po or At can be far off, and in our tests on two lead chalcogenides were about four times the measured ones or more."}, "notes": ["A carrier's mass is the harmonic mean over directions.", "The distance to the next band is the least at one k-point, among the states within 0.1 eV of the edge.", "Spin–orbit coupling on its heavy atoms can change the masses markedly.", "Coordinates of k are in the reciprocal axes of the conventional cell.", "The remaining notes are on the crystal's structure and ground state.", "With spin–orbit coupling a gap in r²SCAN is usually too narrow, so it needn't be nearer the real one than the gap without."], "caution": "The crystal's structure or ground state is in some doubt; see the notes after the results.", "values": {"electron_mass_mₑ": 1.5, "electron_masses_by_direction_mₑ": {"along b": 0.96, "at 2° from a": 1.4, "at 2° from the normal to the ab plane": 5.2}, "electron_density_of_states_mass_mₑ": 2.8, "effective_density_of_conduction_states_at_300_K_per_cm3": 1.2e+20, "conduction_bottom_at": "zone-boundary point k = (0.5, 0, −0.5)", "distance_to_the_next_conduction_band_eV": 0.02, "hole_mass_mₑ": 1.5, "hole_masses_by_direction_mₑ": {"at 11° from [10−1]": 1.1, "along b": 1.8, "at 6° from [101]": 2.1}, "hole_density_of_states_mass_mₑ": 1.5, "effective_density_of_valence_states_at_300_K_per_cm3": 4.4e+19, "valence_top_at": "zone-boundary point k = (0.5, 0, −0.5)", "distance_to_the_next_valence_band_eV": 0.23}, "structure": {"cell": {"a": 5.922, "b": 7.304, "c": 6.408, "beta": 108.08}, "sites": [["Bi", "2e", 0.0017, 0.25, 0.4548], ["Bi", "2e", 0.4599, 0.25, 0.952], ["Pt", "2a", 0, 0, 0], ["Pt", "2d", 0.5, 0, 0.5], ["O", "2e", 0.6464, 0.25, 0.4769], ["O", "2e", 0.8917, 0.25, 0.0499], ["O", "4f", 0.1196, 0.0503, 0.7427], ["O", "4f", 0.351, 0.0279, 0.1711]], "relaxed_in": "r²SCAN", "starting_structure": "a calculated one from the Alexandria database"}, "ground_state": {"method": "r²SCAN", "program": "dft", "energy_above_hull_meV_per_atom": 54, "magnetic_order": "none"}, "notes_on_the_results": {"notes": ["The remaining notes are on the crystal's structure and ground state.", "In our tests on compounds of Rh, Ir, Pd, Pt or Au with oxygen or a halogen, so narrow a gap in r²SCAN was typically 45 to 65% narrower than HSE06's, which may itself be too wide."]}, "run_times": {"this_property": ["r²SCAN single point with band energies, 6 runs (20 atoms, 40 k-points): from 8 s (bands at 66 k-points) to 28 s (bands at 320 k-points) on 16 vCPUs (AMD EPYC), summing to 1.7 min.", "r²SCAN single point with band energies (20 atoms, 40 k-points, bands at 1 k-point): 14 s on 4 vCPUs (AMD EPYC).", "BoltzTraP2, band interpolation and Boltzmann transport (20 atoms, 6 bands, 630 irreducible k-points): 28 s on 4 vCPUs (AMD EPYC).", "Together these used 29 vCPU-minutes."]}}